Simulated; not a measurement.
{"formula": "C6H4F2O", "space_group": "P2_12_12_1", "property": "electric field gradients and quadrupole couplings", "method": {"name": "r²SCAN+rVV10", "program": "dft", "known_error": "In our tests on 74 crystals, 83 quadrupole couplings of various elements lay typically 10% from the measured ones, and within 25% four times in five, though small ones can be far off."}, "notes": ["The gradients are for atoms at rest. Vzz is the tensor's principal value of largest size. A coupling is the size of eQVzz/h, for the isotope's tabulated quadrupole moment Q (Stone, IAEA, INDC(NDS)-0833, 2021). A site's number counts its element's sites in the structure's order.", "Our tests had no ²H. Where water or a CH₃, NH₃ or NH₄ group turns, a measured coupling is an average, and can be far smaller.", "The remaining notes are on the crystal's structure and ground state.", "In a crystal of molecules, the gap in r²SCAN+rVV10 was typically 35 to 45% narrower than by G₀W₀ in our tests."], "caution": "Some of these results are doubtful; see the notes after them.", "values": {"sites": {"C1": {"Vzz_1e21_V_per_m2": -2.6, "asymmetry": 0.95}, "C2": {"Vzz_1e21_V_per_m2": 2.54, "asymmetry": 0.06}, "C3": {"Vzz_1e21_V_per_m2": 4.34, "asymmetry": 0.75}, "C4": {"Vzz_1e21_V_per_m2": 2.12, "asymmetry": 0.35}, "C5": {"Vzz_1e21_V_per_m2": 2.19, "asymmetry": 0.34}, "C6": {"Vzz_1e21_V_per_m2": 4.46, "asymmetry": 0.7}, "H1": {"Vzz_1e21_V_per_m2": 2.91, "asymmetry": 0.07, "isotope": "2H", "quadrupole_coupling_size_MHz": 0.201, "highest_NQR_line_MHz": 0.154}, "H2": {"Vzz_1e21_V_per_m2": 2.88, "asymmetry": 0.07, "isotope": "2H", "quadrupole_coupling_size_MHz": 0.199, "highest_NQR_line_MHz": 0.153}, "H3": {"Vzz_1e21_V_per_m2": 3.29, "asymmetry": 0.18, "isotope": "2H", "quadrupole_coupling_size_MHz": 0.227, "highest_NQR_line_MHz": 0.18}, "H4": {"Vzz_1e21_V_per_m2": 2.88, "asymmetry": 0.07, "isotope": "2H", "quadrupole_coupling_size_MHz": 0.199, "highest_NQR_line_MHz": 0.153}, "O": {"Vzz_1e21_V_per_m2": 15.6, "asymmetry": 0.94, "Vzz_axis": "at 46° to the line to its nearest atom, an H", "isotope": "17O", "quadrupole_coupling_size_MHz": 9.63, "highest_NQR_line_MHz": 2.57}, "F1": {"Vzz_1e21_V_per_m2": 27.5, "asymmetry": 0.14}, "F2": {"Vzz_1e21_V_per_m2": 27.7, "asymmetry": 0.15}}}, "structure": {"cell": {"a": 4.859, "b": 10.002, "c": 10.41}, "sites": [["C", "4a", 0.0659, 0.0658, 0.4296], ["C", "4a", 0.0816, 0.8133, 0.314], ["C", "4a", 0.1237, 0.4668, 0.0391], ["C", "4a", 0.1204, 0.3417, 0.0953], ["C", "4a", 0.2252, 0.0907, 0.7796], ["C", "4a", 0.2382, 0.9669, 0.8374], ["H", "4a", 0.0914, 0.7147, 0.2717], ["H", "4a", 0.0652, 0.111, 0.71], ["H", "4a", 0.2259, 0.2348, 0.4831], ["H", "4a", 0.2727, 0.2684, 0.0673], ["O", "4a", 0.0486, 0.1875, 0.4865], ["F", "4a", 0.0532, 0.8712, 0.8064], ["F", "4a", 0.1832, 0.5016, 0.4509]], "relaxed_in": "r²SCAN+rVV10", "starting_structure": "a measured one from the Crystallography Open Database"}, "ground_state": {"method": "r²SCAN+rVV10", "program": "dft", "energy_above_hull_meV_per_atom": 311, "magnetic_order": "none"}, "notes_on_the_results": {"notes": ["By Löwdin's projections, O's p orbital along the axis of Vzz holds 1.33 electrons, and the two across it 1.77 each on average. These counts move charge from anions to cations, so they compare only between sites with like neighbours, and to about 0.03 electron. In our tests such counts followed large changes of a gradient, but not always those of about 10%.", "Where the asymmetry is near 1, Vzz's sign and axis say little.", "The remaining notes are on the crystal's structure and ground state.", "Its volume ends 8% smaller than in the measured structure from which it began. The calculation leaves out thermal and zero-point expansion."]}, "run_times": {"this_property": ["r²SCAN+rVV10 single point with electric field gradients (52 atoms, 84 k-points): 15 s on 16 vCPUs (Intel Xeon).", "r²SCAN+rVV10 single point (52 atoms, 84 k-points): 43 s on 16 vCPUs (Intel Xeon).", "Together these used 15 vCPU-minutes."]}}